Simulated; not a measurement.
{"formula": "Cu2HgSnTe4", "space_group": "I-42m", "property": "Mössbauer parameters", "of": {"nucleus": "119Sn"}, "method": {"name": "r²SCAN+rVV10", "program": "dft", "known_error": "In our tests its isomer shifts missed 27 measured ones by 0.12 mm/s on average, and its splittings were typically a quarter off, and too large for tin(II)."}, "notes": ["The parameters are for atoms at rest. The splitting has the sign of eQVzz, for the excited nucleus's tabulated quadrupole moment Q of −132 mb (Stone, IAEA, INDC(NDS)-0833, 2021).", "The isomer shift is against CaSnO₃ or SnO₂, from the density at the nucleus by a straight line that is fitted to measured shifts. How well it ranks similar crystals hasn't been tested.", "Spin–orbit coupling is left out, which can move the gradients at and beside Hg, Sn and Te. In our tests it moved some heavy elements' by next to nothing, and Bi's in Bi₂Se₃ by over half.", "The remaining notes are on the crystal's structure and ground state.", "r²SCAN+rVV10 puts Cu's and Ag's filled d levels too high, so such a compound's gap is typically 0.6 to 1.1 eV too narrow, and can close."], "structure": {"cell": {"a": 6.222, "c": 12.291}, "sites": [["Cu", "4d", 0, 0.5, 0.25], ["Hg", "2a", 0, 0, 0], ["Sn", "2b", 0, 0, 0.5], ["Te", "8i", 0.2476, 0.2476, 0.3574]], "relaxed_in": "r²SCAN+rVV10", "starting_structure": "a calculated one from the Materials Project"}, "values": {"sites": {"Sn": {"isomer_shift_mm_per_s": 2.09, "quadrupole_splitting_mm_per_s": 0.12, "Vzz_1e21_V_per_m2": -1.44, "asymmetry": 0, "Vzz_axis": "along c"}}}, "ground_state": {"method": "r²SCAN+rVV10", "program": "dft", "energy_above_hull_meV_per_atom": 2, "magnetic_order": "none"}, "notes_on_the_results": {"notes": ["By Löwdin's projections, Sn's valence shell holds 1.45 s and 2.24 p electrons, of which the p orbital along the axis of Vzz holds 0.75 electrons, and the two across it 0.75 each on average. These counts move charge from anions to cations, so they compare only between sites with like neighbours, and to about 0.03 electron. So small an imbalance says little about the gradient. In a few test crystals an s electron was worth about +3.6 mm/s of shift, and a p electron −0.4."]}, "run_times": {"this_property": ["r²SCAN+rVV10 single point with electric field gradients, 2 runs (8 atoms): 21 s (2,025 k-points) and 35 s (800 k-points) on 16 vCPUs (AMD EPYC).", "r²SCAN+rVV10 single point (8 atoms, 392 k-points): 70 s on 4 vCPUs (Intel Xeon).", "Together these used 20 vCPU-minutes."]}}